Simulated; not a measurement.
{"formula": "Rb2TlSbF6", "space_group": "R3", "property": "spin–orbit splittings at the band edges", "method": {"name": "r²SCAN with spin–orbit coupling", "program": "dft", "known_error": "In our tests on 11 semiconductors with no atom heavier than tellurium, r²SCAN's split-off energies were typically 5% under the measured ones (in Carrier and Wei, arXiv:cond-mat/0403409), while its gaps are usually too narrow, and its spin splittings have had only one test against measurement (Sakano et al., arXiv:1205.3005)."}, "notes": ["The bands, and so the gap, were made self-consistent with spin–orbit coupling, with no atom moved.", "Coordinates of k are in the reciprocal axes of the conventional cell.", "The remaining notes are on the crystal's structure and ground state.", "Without spin–orbit coupling, the gap in r²SCAN of a halide of Tl or Pb is typically about 10% too narrow.", "With spin–orbit coupling a gap in r²SCAN is usually too narrow, so it needn't be nearer the real one than the gap without."], "values": {"r²SCAN_gap_without_the_coupling_eV": 4.29, "r²SCAN_gap_with_the_coupling_eV": 4.1, "valence_top_at": "near k = (0.01, 0.01, 0)", "conduction_bottom_at": "near k = (0.53, −0.47, 0.92)", "valence_spin_splitting_meV": 7, "valence_spin_splitting_coefficient_α_eV_Å": 0.13, "conduction_spin_splitting_meV": 54, "conduction_spin_splitting_coefficient_α_eV_Å": 0.44}, "structure": {"cell": {"a": 6.858, "c": 15.171}, "sites": [["Rb", "3a", 0, 0, 0], ["Rb", "3a", 0, 0, 0.4966], ["Tl", "3a", 0, 0, 0.2558], ["Sb", "3a", 0, 0, 0.7445], ["F", "9b", 0.0286, 0.4092, 0.0311], ["F", "9b", 0.0392, 0.7989, 0.8307]], "relaxed_in": "r²SCAN", "starting_structure": "a calculated one from the Open Quantum Materials Database"}, "ground_state": {"method": "r²SCAN", "program": "dft", "energy_above_hull_meV_per_atom": 62, "magnetic_order": "none"}, "notes_on_the_results": {"notes": ["Without the coupling, neither edge is a threefold level that lies clear of the other bands, so no split-off energy is given.", "Spins at the valence edge: the band's two branches lie 6.6 meV apart. The edge lies 0.025 Å⁻¹ from Γ, where time reversal makes them meet, and 1.6 meV higher than the band there. Near Γ they part by 2αk, with a linear coefficient α of 0.13 eV Å across [0 0 1] and next to nothing along it. The spins circle round the point at right angles to k, in Rashba's pattern. Their component along any one axis makes up at most 50% of their squared length, with each direction of k weighted by its splitting squared. Rashba's pattern makes up 99% of the spins' squared length, with the same weights.", "Spins at the conduction edge: the band's two branches lie 54 meV apart. The edge lies 0.062 Å⁻¹ from the zone-boundary point k = (0, 0.5, 1), where time reversal makes them meet, and 15 meV lower than the band there. Near that point they part by 2αk, with a linear coefficient α of 0.44 eV Å roughly along [3 0 1], 0.19 roughly along [2 2 −1], and next to nothing at right angles to both. The spins mix Rashba's pattern with Dresselhaus's. Their component along any one axis makes up at most 85% of their squared length, with each direction of k weighted by its splitting squared. The points that are equivalent to it, or nearly, have other axes, and over them all the share is 49%. Rashba's pattern makes up 75% of the spins' squared length, with the same weights."]}, "run_times": {"this_property": ["r²SCAN+SOC single point with band energies (10 atoms, 50 k-points, with a search for the band edges over many further k-points): 25 s on 16 vCPUs (Intel Xeon)."]}}